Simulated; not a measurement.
{"formula": "Ba3ZnSb2O9", "space_group": "P6_3/mmc", "property": "relaxed structure and ground state", "method": {"name": "r²SCAN+D4", "program": "dft", "in_general": "The crystal is relaxed with density functional theory in a plane-wave PAW code, using r²SCAN+D4, with spin. That is r²SCAN, a meta-GGA functional, with the D4 correction for dispersion forces. DFT starts from a learned potential's guess (PET-MAD or PET-OMat) where that lies near the starting structure, and from the starting structure too where the guess goes far. A few collinear magnetic orders are tried wherever a moment survives, and the relaxation keeps the starting symmetry unless such an order lowers it. All this is at 0 K, for perfectly ordered crystals, without zero-point energy, spin–orbit coupling or a Hubbard U. D4 adds an attraction between pairs of atoms, whose strength goes by their elements, their numbers of neighbours and their estimated charges, and a term for triples. For many elements the pairs' strength can change abruptly with the number of neighbours, which put steps of up to 40 meV per atom in the energies of their measured crystals as we scaled the cells. Such steps turned up with Be, Na, Mg, K, Ca, Cr, Mn, Fe, Co, Ni, Rb, Sr, Tc, Ru, Pd, In, Sn, Cs, Ba, Eu, Re, Os, Tl and Pb, though seldom with some of them. Smaller ones, of up to about 7 meV per atom, also turned up with some of the other elements, most often Mo and W."}, "notes": ["The dispersion term of r²SCAN+D4 can change abruptly with an atom's number of neighbours. As we scaled measured crystals' cells, this put steps of up to 10 meV per atom in the energies of some with Ba. We didn't check this crystal or its elements' references for such a step. One could make its cell and energy wrong."], "values": {"volume_Å3_per_atom": 14.27, "density_g_per_cm3": 6.71, "formation_energy_eV_per_atom": -2.372, "band_gap_eV": 3.15, "least_direct_gap_eV": 3.15, "magnetic_order": "none"}, "structure": {"cell": {"a": 5.848, "c": 14.456}, "sites": [["Ba", "2b", 0, 0, 0.25], ["Ba", "4f", "1/3", "2/3", 0.0881], ["Zn", "2a", 0, 0, 0], ["Sb", "4f", "1/3", "2/3", 0.6516], ["O", "6h", 0.518, 0.036, 0.25], ["O", "12k", 0.169, 0.338, 0.584]], "relaxed_in": "r²SCAN+D4", "starting_structure": "a measured one from the Crystallography Open Database", "before_relaxation": {"space_group": "P6_3/mmc", "cell": {"a": 5.854, "c": 14.45}, "sites": [["Ba", "2b", 0, 0, 0.25], ["Ba", "4f", "1/3", "2/3", 0.0898], ["Zn", "2a", 0, 0, 0], ["Sb", "4f", "1/3", "2/3", 0.6518], ["O", "6h", 0.5191, 0.0382, 0.25], ["O", "12k", 0.1693, 0.3386, 0.5843]]}}, "measured": ["Measured at an unlisted temperature: a = 5.854 Å and c = 14.450 Å (Lufaso et al., Chemistry of Materials, 2005; COD 4000605). The relaxed volume is 0.2% smaller. In the measured cell, the relaxed fractional coordinates put every atom within 0.03 Å of its measured place."], "notes_on_the_results": {"notes": ["Relaxed Ba₃ZnSb₂O₉: space group P6_3/mmc, 30 atoms in the primitive cell, 14.27 Å³ per atom, 6.71 g/cm³", "Neighbours: Ba1 has 12 O (6 at 2.93 and 6 at 2.95 Å) [BaO₁₂ anticuboctahedron]. Ba2 has 12 O (6 at 2.92, 3 at 2.99 and 3 at 3.00 Å) [BaO₁₂ cuboctahedron]. Zn has 6 O at 2.10 Å [ZnO₆ octahedron]. Sb has 6 O (3 at 1.93 and 3 at 2.07 Å) [SbO₆ octahedron, angles 78 to 97°]. O1 has 2 Sb at 2.07 Å (87° apart) and 4 Ba (2 at 2.93 and 2 at 3.00 Å). O2 has 1 Sb at 1.93 Å, 1 Zn at 2.10 Å (Sb–O–Zn 175°) and 4 Ba (2 at 2.92, 1 at 2.95 and 1 at 2.99 Å). The shortest Sb–Sb distance is 2.85 Å, Ba–Sb 3.47 Å and Ba–Zn 3.61 Å.", "Formation energy: −2.372 eV per atom, from bcc Ba (space group Im-3m), hcp Zn (space group P6_3/mmc), rhombohedral Sb (space group R-3m) and O₂ molecules.", "Magnetism: no moments survive from a start with parallel spins.", "Band gap (r²SCAN+D4): 3.15 eV, direct, at Γ."]}, "run_times": {"this_calculation": ["r²SCAN+D4 single point (30 atoms, 32 k-points, spin-polarised): 31 s on 4 vCPUs (Intel Xeon).", "r²SCAN+D4 single point (30 atoms, 147 k-points): 29 s on 16 vCPUs (Intel Xeon).", "r²SCAN+D4 relaxation (30 atoms, 32 k-points, 7 steps): 33 s on 16 vCPUs (Intel Xeon).", "r²SCAN+D4 single point with band energies (30 atoms, 32 k-points, bands at 40 k-points): 23 s on 16 vCPUs (Intel Xeon).", "r²SCAN+D4 single point with band energies (30 atoms, 32 k-points, bands at 3 k-points): 14 s on 4 vCPUs (Intel Xeon).", "Together these used 26 vCPU-minutes."]}}